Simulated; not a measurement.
{"formula": "Ca2TiSiO6", "space_group": "Fm-3m", "property": "refractive index and optical absorption", "method": {"name": "r²SCAN by independent particles, moved to HSE06's gap, without excitons, local fields, phonons or spin–orbit coupling", "program": "dft", "known_error": "In our tests on 54 crystals with direct gaps over 1.2 eV, it missed the refractive index measured below the gap by 3% on average, while Abbe numbers were about a quarter too high, and absorption near the edge was often only half the measured."}, "notes": ["The onsets share the error of HSE06's gap. In our tests on 35 oxides of early transition metals to which it gave over 4 eV, HSE06's gap was always wider than the measured one, mostly an edge of absorption, by 1.0 eV on average.", "The remaining notes are on the crystal's structure and ground state.", "The measured crystal that matches it was made under high pressure, and may be only metastable at normal pressure.", "The gap in r²SCAN is typically 20 to 30% too narrow, by our tests."], "values": {"refractive_index_at_long_wavelengths": 2.07, "electronic_permittivity": 4.28, "refractive_index_at_589_nm": 2.12, "abbe_number": 26, "onset_of_direct_absorption_at_1_per_μm_eV": 4.26, "onset_above_band_gap_eV": 0.19, "onset_of_direct_absorption_at_10_per_μm_eV": 4.83, "direct_absorption_at_589_nm_per_μm": 0, "efficiency_of_an_ideal_solar_cell_0.5_μm_thick_by_direct_absorption_percent": 0.0}, "structure": {"cell": {"a": 7.413}, "sites": [["Ca", "8c", 0.25, 0.25, 0.25], ["Ti", "4a", 0, 0, 0], ["Si", "4b", 0.5, 0.5, 0.5], ["O", "24e", 0.2605, 0, 0]], "relaxed_in": "r²SCAN", "starting_structure": "a measured one from the Crystallography Open Database"}, "ground_state": {"method": "r²SCAN", "program": "dft", "energy_above_hull_meV_per_atom": 82, "magnetic_order": "none"}, "notes_on_the_results": {"notes": ["Every transition is moved up by 1.20 eV, which makes the least direct gap 4.08 eV, as in HSE06. That is also its band gap.", "The transition across r²SCAN's least direct gap, at Γ, is forbidden or nearly so: its Kane energy 2|p|²/m is under 0.01 eV. The first transition at that point whose mean Kane energy is 1 eV or more lies 0.92 eV higher.", "Up to 11 eV, the mean ε₂, smoothed, has peaks of 8.1 at 5.7 eV, 5.8 at 9.0 eV and 5.8 at 9.8 eV."]}, "run_times": {"this_property": ["HSE06 single point (10 atoms, 5×5×5 k-mesh): 7 s on 16 vCPUs (AMD EPYC).", "r²SCAN single point with independent-particle optics, 2 runs (10 atoms, 6×6×6 k-mesh): 7 s (1 k-point for the optics, 30 empty bands) and 63 s (41 empty bands) on 4 vCPUs.", "Together these used 6.5 vCPU-minutes."]}}